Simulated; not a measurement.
{"formula": "C8H15NO2", "space_group": "P-1", "property": "band gap", "method": {"name": "HSE06, without phonons or spin–orbit coupling, but for the values that name the coupling", "program": "dft", "known_error": "In our tests on crystals of molecules or rare-gas atoms, HSE06's gap was 2 to 4.6 eV narrower than our G₀W₀'s and 3.8 narrower than one measured band gap, though 0.3 above one edge of absorption."}, "notes": ["HSE06's band edges were sought on its k-mesh, at points where the ground state's bands lie at or near their edges, and where its own levels pointed to a narrower gap. So a place that symmetry doesn't fix is usually taken from those bands, and is only rough.", "Coordinates of k are in the reciprocal axes of the conventional cell."], "structure": {"cell": {"a": 5.037, "b": 6.209, "c": 13.033, "alpha": 99.02, "beta": 97.12, "gamma": 107.38}, "sites": [["C", "2i", 0.0802, 0.2591, 0.4243], ["C", "2i", 0.1358, 0.7399, 0.8124], ["C", "2i", 0.1731, 0.3378, 0.2431], ["C", "2i", 0.1945, 0.1516, 0.8885], ["C", "2i", 0.2103, 0.4363, 0.3606], ["C", "2i", 0.2389, 0.8604, 0.6096], ["C", "2i", 0.3277, 0.0549, 0.7076], ["C", "2i", 0.3085, 0.9924, 0.817], ["H", "2i", 0.0069, 0.7519, 0.9604], ["H", "2i", 0.0824, 0.5114, 0.9108], ["H", "2i", 0.1258, 0.3445, 0.5076], ["H", "2i", 0.1168, 0.5753, 0.3697], ["H", "2i", 0.2004, 0.1676, 0.6965], ["H", "2i", 0.1848, 0.127, 0.4192], ["H", "2i", 0.242, 0.6304, 0.7723], ["H", "2i", 0.2547, 0.1927, 0.2307], ["H", "2i", 0.2968, 0.4708, 0.2058], ["H", "2i", 0.3188, 0.9374, 0.5448], ["H", "2i", 0.344, 0.7319, 0.6191], ["H", "2i", 0.3516, 0.7584, 0.9642], ["H", "2i", 0.4359, 0.5184, 0.3933], ["H", "2i", 0.5481, 0.1568, 0.711], ["H", "2i", 0.522, 0.016, 0.8575], ["O", "2i", 0.0136, 0.2305, 0.8482], ["O", "2i", 0.2853, 0.1893, 0.9872], ["N", "2i", 0.1462, 0.6909, 0.9212]], "relaxed_in": "r²SCAN+rVV10", "starting_structure": "a measured one from the Crystallography Open Database"}, "values": {"band_gap_eV": 6.75, "gap_type": "indirect", "valence_top_at": "Γ", "conduction_bottom_at": "near k = (0.37, −0.15, 0.09)", "least_direct_gap_eV": 6.8, "least_direct_gap_at": "near k = (0.27, −0.09, 0.13)", "band_gap_with_spin_orbit_eV": 6.75}, "ground_state": {"method": "r²SCAN+rVV10", "program": "dft", "energy_above_hull_meV_per_atom": 76, "band_gap_eV": 5.46, "magnetic_order": "none"}, "notes_on_the_results": {"notes": ["Spin–orbit coupling doesn't change the gap in r²SCAN on this structure, and so is taken not to change HSE06's.", "The remaining notes are on the crystal's structure and ground state.", "Its volume ends 7% smaller than in the measured structure from which it began. The calculation leaves out thermal and zero-point expansion."]}, "run_times": {"this_property": ["HSE06 single point with band energies (52 atoms, 18 k-points, bands at 9 k-points): 39 s on 16 vCPUs (Intel Xeon).", "r²SCAN single point, 2 runs (52 atoms): 8 s (30 k-points) and 21 s (120 k-points) on 16 vCPUs.", "r²SCAN single point with band energies, 3 runs (52 atoms, 30 k-points): from 8 s (bands at 15 k-points) to 32 s (bands at 107 k-points) on 16 vCPUs (Intel Xeon), summing to 53 s.", "r²SCAN+SOC single point with band energies (52 atoms, 30 k-points, with a search for the band edges over many further k-points): 42 s on 16 vCPUs (Intel Xeon).", "Together these used 43 vCPU-minutes.", "Of these, the runs added for a study of the band edges with spin–orbit coupling (methods run: r²SCAN, r²SCAN+SOC) used 33 vCPU-minutes.", "A calculation may also rest on runs that weren't added for it."]}}